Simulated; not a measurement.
{"formula": "Ca2YAgSe4", "space_group": "P2/m", "property": "phonon spectrum", "method": {"name": "harmonic phonons by finite displacements in r²SCAN+rVV10", "program": "The DFT code for the forces and phonopy 4.13 for the interpolation, with our own scripts for the force constants and sums", "known_error": "In our tests of r²SCAN on insulators without moments, the highest optical frequency at Γ, without any longitudinal shift, was typically 1.3% from the measured one (91 crystals) and the entropy at 298 K 1.2% (62), with nine in ten within about 6 and 4%, but one soft polar mode was 30% too low."}, "notes": ["The force constants are from frozen waves at 8 distinct wavevectors, on a superlattice that is at least 8 Å across.", "The LO–TO splitting is from Born charges and ε∞ found by perturbation theory with r²SCAN.", "The optical frequencies at Γ are without the shift of the longitudinal modes.", "On a superlattice under 10 Å across the displacements may be off by 5% or more, since it has few of the long waves on which they rest.", "The sums over the modes are given whether or not the crystal survives to each temperature, and leave out anharmonicity and thermal expansion.", "An instability between the calculated wavevectors could be missed, as could a weak one to a uniform strain.", "The Debye temperature is that of a Debye spectrum with the same mean frequency, and can lie far from the usual one, which rests on the sound waves.", "The dispersion's lines are in the reciprocal axes of the conventional cell, and run from Γ up to the wave that doubles the primitive cell. A point with * is interpolated, which is least sure for the lowest branches, and can make a real mode imaginary. At ζ = 0 the longitudinal modes have their shift for that direction. On a superlattice under 10 Å across, a low mode with * can be off by half or more, as one was in our test of HfVGe.", "Wavevectors q are in the reciprocal axes of the conventional cell.", "The remaining notes are on the crystal's structure and ground state.", "r²SCAN+rVV10 puts Cu's and Ag's filled d levels too high, so such a compound's gap is typically 0.6 to 1.1 eV too narrow, and can close."], "values": {"has_imaginary_modes": false, "highest_frequency_cm-1": 272, "optical_frequencies_at_gamma_cm-1": [30, 38, 42, 81, 89, 104, 108, 111, 129, 135, 138, 146, 156, 168, 176, 177, 180, 186, 197, 224, 252], "highest_longitudinal_frequency_at_gamma_cm-1": 272, "frequencies_at_zone_boundary_cm-1": {"q = (1/2, 1/2, 1/2)": [20, 32, 47, 56, 83, 92, 98, 101, 111, 113, 119, 133, 133, 137, 155, 156, 166, 177, 181, 188, 190, 199, 236, 250], "q = (0, 1/2, 0)": [24, 37, 50, 70, 96, 98, 107, 109, 111, 121, 130, 131, 138, 143, 152, 154, 169, 170, 184, 188, 191, 216, 222, 227], "q = (1/2, 0, 1/2)": [28, 33, 37, 40, 52, 81, 82, 85, 103, 110, 127, 128, 138, 142, 164, 169, 169, 176, 179, 185, 188, 207, 218, 238], "q = (0, 1/2, 1/2)": [28, 39, 52, 76, 85, 91, 111, 115, 121, 122, 125, 131, 134, 139, 149, 159, 171, 176, 182, 185, 192, 197, 221, 236], "q = (1/2, 1/2, 0)": [29, 40, 53, 78, 83, 94, 108, 110, 115, 123, 127, 132, 136, 146, 150, 152, 169, 174, 175, 189, 197, 201, 219, 234], "q = (1/2, 0, 0)": [32, 40, 43, 59, 64, 70, 78, 102, 104, 111, 113, 122, 126, 134, 148, 153, 168, 172, 177, 184, 206, 219, 222, 270], "q = (0, 0, 1/2)": [32, 41, 47, 50, 50, 83, 90, 97, 105, 108, 115, 119, 124, 134, 152, 156, 158, 174, 178, 184, 192, 224, 237, 255]}, "dispersion_cm-1": {"(ζ, 0, 0)": {"ζ = 0": [0, 0, 0, 30, 39, 42, 81, 89, 104, 108, 116, 129, 135, 138, 150, 156, 175, 177, 180, 186, 196, 211, 241, 270], "ζ = 1/8*": [16, 17, 26, 32, 43, 44, 81, 87, 106, 108, 118, 123, 134, 142, 150, 154, 174, 176, 177, 186, 199, 211, 239, 270], "ζ = 1/4*": [27, 30, 38, 40, 51, 62, 80, 81, 110, 110, 114, 123, 132, 147, 148, 151, 168, 174, 177, 185, 203, 213, 234, 270], "ζ = 3/8*": [31, 39, 41, 54, 57, 75, 78, 87, 106, 112, 114, 125, 129, 137, 149, 152, 167, 173, 177, 185, 205, 216, 227, 270], "ζ = 1/2": [32, 40, 43, 59, 64, 70, 78, 102, 104, 111, 113, 122, 126, 134, 148, 153, 168, 172, 177, 184, 206, 219, 222, 270]}, "(0, ζ, 0)": {"ζ = 0": [0, 0, 0, 32, 38, 42, 81, 95, 104, 108, 111, 132, 135, 138, 146, 156, 168, 176, 180, 186, 197, 224, 248, 252], "ζ = 1/8*": [23, 28, 35, 42, 44, 55, 77, 99, 108, 112, 114, 123, 138, 147, 147, 153, 168, 174, 178, 190, 196, 219, 246, 247], "ζ = 1/4*": [34, 35, 46, 54, 60, 82, 93, 106, 111, 117, 121, 130, 135, 146, 151, 157, 163, 171, 176, 192, 199, 206, 237, 241], "ζ = 3/8*": [28, 37, 49, 66, 80, 94, 109, 110, 113, 115, 128, 136, 138, 149, 150, 155, 161, 170, 181, 190, 194, 208, 230, 231], "ζ = 1/2": [24, 37, 50, 70, 96, 98, 107, 109, 111, 121, 130, 131, 138, 143, 152, 154, 169, 170, 184, 188, 191, 216, 222, 227]}, "(0, 0, ζ)": {"ζ = 0": [0, 0, 0, 30, 40, 42, 85, 89, 104, 108, 113, 129, 135, 138, 149, 156, 169, 177, 180, 186, 193, 218, 249, 255], "ζ = 1/8*": [15, 16, 25, 32, 43, 45, 86, 87, 106, 108, 115, 123, 133, 142, 150, 155, 168, 177, 177, 186, 194, 219, 247, 255], "ζ = 1/4*": [26, 29, 38, 40, 47, 60, 83, 90, 108, 108, 115, 118, 130, 147, 149, 154, 164, 174, 177, 185, 194, 221, 243, 255], "ζ = 3/8*": [31, 38, 45, 46, 50, 80, 82, 98, 102, 109, 115, 120, 126, 140, 151, 156, 159, 174, 178, 184, 193, 223, 239, 255], "ζ = 1/2": [32, 41, 47, 50, 50, 83, 90, 97, 105, 108, 115, 119, 124, 134, 152, 156, 158, 174, 178, 184, 192, 224, 237, 255]}}, "density_of_states": {"bin_width_cm-1": 20, "percent_of_modes": [0, 9, 6, 6, 8, 13, 12, 12, 12, 10, 4, 5, 3, 0]}, "mean_frequency_cm-1": 132, "mean_frequency_by_element_cm-1": {"Ag": 43, "Ca": 178, "Y": 134, "Se": 130}, "debye_temperature_of_the_mean_frequency_K": 253, "widest_gap_cm-1": 0, "zero_point_energy_meV_per_atom": 24.5, "vibrational_free_energy_meV_per_atom": {"50 K": 23, "100 K": 17, "200 K": -7, "298 K": -44, "600 K": -199, "1000 K": -464}, "vibrational_entropy_J_per_K_mol_atoms": {"50 K": 6.3, "100 K": 16.2, "200 K": 30.7, "298 K": 40.1, "600 K": 57.2, "1000 K": 69.8}, "isochoric_heat_capacity_J_per_K_mol_atoms": {"50 K": 10.0, "100 K": 18.3, "200 K": 22.9, "298 K": 24.0, "600 K": 24.7, "1000 K": 24.9}, "isochoric_specific_heat_at_298_K_J_per_g_K": 0.324, "mean_on_site_force_constant_N_per_m": {"Ag": 15, "Ca": 81, "Y": 108, "Se": 87}, "rms_displacement_along_one_axis_at_298_K_Å": {"Ag": 0.219, "Ca": 0.102, "Y": 0.093, "Se": 0.097}, "rms_displacement_along_one_axis_at_0_K_Å": {"Ag": 0.064, "Ca": 0.052, "Y": 0.041, "Se": 0.044}, "rms_displacement_by_axis_at_298_K_Å": {"Ag": {"a": 0.223, "b": 0.2, "c": 0.222}, "Ca": {"a": 0.106, "b": 0.098, "c": 0.102}, "Y": {"a": 0.091, "b": 0.086, "c": 0.105}, "Se": {"a": 0.096, "b": 0.098, "c": 0.096}}}, "structure": {"cell": {"a": 7.12, "b": 4.143, "c": 7.123, "beta": 109.55}, "sites": [["Ag", "1a", 0, 0, 0], ["Ca", "1e", 0.5, 0.5, 0], ["Ca", "1g", 0.5, 0, 0.5], ["Y", "1f", 0, 0.5, 0.5], ["Se", "2m", 0.2449, 0, 0.7426], ["Se", "2n", 0.243, 0.5, 0.2522]], "relaxed_in": "r²SCAN+rVV10", "starting_structure": "a calculated one from the Alexandria database"}, "ground_state": {"method": "r²SCAN+rVV10", "program": "dft", "energy_above_hull_meV_per_atom": 49, "magnetic_order": "none"}, "notes_on_the_results": {"notes": ["The zone's boundary is listed only where a wave doubles the cell. The softest mode there has 89% of its kinetic energy on Ag. Ag moves furthest.", "The spectrum has no gap wider than 6 cm⁻¹."]}, "run_times": {"this_property": ["r²SCAN+rVV10 single point, 25 runs (8 atoms, 128 k-points): 18 to 32 s each on 4 vCPUs (AMD EPYC), summing to 12 min.", "r²SCAN+rVV10 single point, 53 runs (16 atoms): from 15 s to 28 s (both of those: 64 k-points) on 16 vCPUs, summing to 19 min.", "r²SCAN DFPT permittivity and Born charges with their ground state (8 atoms, 80 k-points, further k-points of its own for the field's response): 36 s on 16 vCPUs (AMD EPYC).", "phonopy, phonon spectrum and thermal properties from given force constants (8 atoms): 2 s on 4 vCPUs (AMD EPYC).", "phonopy, phonon density of states from given force constants (8 atoms): 2 s on 4 vCPUs (AMD EPYC).", "phonopy, phonon dispersion from given force constants (8 atoms): 2 s on 4 vCPUs (AMD EPYC).", "Together these used 6.0 vCPU-hours."]}}